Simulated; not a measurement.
{"formula": "CaTcO4", "space_group": "I4_1/a", "property": "relaxed structure and formation energy", "method": {"name": "r²SCAN", "program": "dft", "known_error": "On oxides and halides in our tests, it missed measured formation enthalpies by 0.07 eV per atom and volumes by 1% on average. Its competing phases and elements may have used any of our builds. Put on one zero, their energies agreed within 0.13 meV per atom in nine of ten, but about one magnetic run in fifty ended in another state."}, "notes": ["A learned potential took the relaxation's first steps, and DFT finished it. No distortion of lower symmetry was looked for, except any that an order of spins or orbitals brings, so the crystal may be unstable against one.", "The hull is built from a list of measured and predicted phases of these elements, in the same method. Most of those were relaxed by a learned potential and then loosely by DFT, which in a few left the potential's cell as it was.", "In our tests the cohesive energies of 22 transition metals missed by 0.4 eV per atom on average, and a compound carries its elements' errors in proportion.", "The density takes Tc's mass number as 98.", "The formation energy is relative to fcc Ca, hcp Tc and O₂ molecules.", "Our list of phases has no other structure of this formula, so none was compared.", "Technetium has no stable isotope, so this crystal is radioactive.", "r²SCAN can choose the wrong magnetic order, or give one to a crystal that really has none."], "caution": "Some of these results are doubtful; see the notes after them.", "values": {"formation_energy_eV_per_atom": -2.259, "energy_above_hull_meV_per_atom": 0, "cohesive_energy_eV_per_atom": 5.54, "band_gap_eV": 0.38, "gap_is_direct": false, "least_direct_gap_eV": 0.64, "density_g_per_cm3": 4.32, "volume_Å3_per_atom": 12.95, "magnetic_order": "antiferromagnetic", "kind_of_order_is_decided_in_this_method": true, "net_moment_μB_per_formula_unit": 0.0, "dimensions_of_bonding": 3, "is_polar": false, "nearest_neighbours_Å": {"Tc–O": 1.77, "Ca–O": 2.41}, "neighbours": {"Ca": "8 O (4 at 2.41 and 4 at 2.48 Å) [CaO₈ triangular dodecahedron]", "Tc": "4 O at 1.77 Å [TcO₄ tetrahedron, angles 105 to 118°]", "O": "1 Tc at 1.77 Å and 2 Ca at 2.41 and 2.48 Å"}, "shortest_distances_of_other_pairs_Å": {"Ca–Tc": 3.68, "Ca–Ca": 3.87, "Tc–Tc": 3.87}, "lowest_mixture_of_other_formulas": [{"formula": "CaTc2O8", "space_group": "R-3", "share_of_atoms": 0.494, "formation_energy_eV_per_atom": -1.937, "structure_is_by_analogy": true}, {"formula": "CaTcO3", "space_group": "Pnma", "share_of_atoms": 0.256, "formation_energy_eV_per_atom": -2.433, "structure_is_from": "the Materials Project"}, {"formula": "Ca11Tc4O24", "space_group": "I4_1", "share_of_atoms": 0.25, "formation_energy_eV_per_atom": -2.573, "structure_is_by_analogy": true}], "energy_above_that_mixture_meV_per_atom": -36}, "structure": {"origin_choice": 2, "cell": {"a": 5.207, "c": 11.466}, "sites": [["Ca", "4a", 0, 0.25, 0.125], ["Tc", "4b", 0, 0.25, 0.625], ["O", "16f", 0.1525, -0.0007, 0.2959]], "relaxed_in": "r²SCAN", "before_relaxation": {"source": "a calculated one from the Open Quantum Materials Database", "space_group": "I4_1/a", "origin_choice": 2, "cell": {"a": 5.201, "c": 11.444}, "sites": [["Ca", "4a", 0, 0.25, 0.125], ["Tc", "4b", 0, 0.25, 0.625], ["O", "16f", 0.153, 0.002, 0.2937]]}}, "notes_on_the_results": {"notes": ["Through its 8 O, Ca shares edges with 4 Ca, and corners with 8 Tc. Through its 4 O, Tc shares corners with 8 Ca.", "The relaxed crystal is itself among the listed phases, one from OQMD.", "The band gap is indirect, from a point near k = (0.06, 0.49, 0) to the zone-boundary point k = (0, 0, 1). The least direct gap lies at a point near k = (0.07, 0, 0.67). Here k is in the reciprocal axes of the conventional cell.", "Without a U, the gap in r²SCAN of a compound with moments on an open d shell can be several times too narrow."]}, "run_times": {"relaxation_and_ground_state": ["The learned potential PET-MAD, first guess at the structure, which DFT may not use (12 atoms): 10 s on 4 vCPUs (AMD EPYC).", "r²SCAN single point, 6 runs (12 atoms): from 8 s (200 k-points, light settings) to 44 s (245 k-points, spin-polarised) on 4 vCPUs (Intel Xeon), summing to 2.2 min.", "r²SCAN single point, 5 runs (spin-polarised): from 6 s (24 atoms, 100 k-points, light settings) to 32 s (24 atoms, 128 k-points, light settings) on 16 vCPUs, summing to 93 s.", "r²SCAN relaxation (12 atoms, 245 k-points, spin-polarised, 5 steps): 7 s on 16 vCPUs (AMD EPYC).", "r²SCAN single point with band energies, 2 runs (12 atoms, 245 k-points, spin-polarised): 30 s (bands at 51 k-points) and 38 s (bands at 128 k-points) on 16 vCPUs (Intel Xeon).", "Together these used 54 vCPU-minutes."]}}